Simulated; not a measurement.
{"formula": "Rb2TlIrO4", "space_group": "I-4m2", "property": "band gap", "method": {"name": "HSE06, without phonons or spin–orbit coupling", "program": "The DFT code (and the DFT code for the ground state's spin–orbit coupling)", "known_error": "In our one test on a magnet of a 4d or 5d metal HSE06's gap was about 2 eV wider than the measured one, and in 44 magnetic insulators of 3d metals it missed by 0.7 eV on average."}, "notes": ["The least direct gap is taken within one spin.", "Spin–orbit coupling, which is left out, may narrow this gap.", "In our tests on 202 insulators with thallium, it took 0.15 eV off the gap in the median, and up to 1.0.", "HSE06's band edges were sought on its k-mesh, at points where the ground state's bands lie at or near their edges, and where its own levels pointed to a narrower gap. So a place that symmetry doesn't fix is usually taken from those bands, and is only rough.", "An atomic sphere holds only a third to three quarters of a 4d or 5d ion's spin.", "Coordinates of k are in the reciprocal axes of the conventional cell.", "The remaining notes are on the crystal's structure and ground state.", "The magnetic orders were compared without spin–orbit coupling, which is strong on Ir, and can change which is lowest.", "r²SCAN can choose the wrong magnetic order, or give one to a crystal that really has none."], "caution": "Some of these results are doubtful; see the notes after them.", "structure": {"cell": {"a": 6.524, "c": 7.281}, "sites": [["Rb", "2a", 0, 0, 0], ["Rb", "2c", 0, 0.5, 0.25], ["Tl", "2b", 0, 0, 0.5], ["Ir", "2d", 0, 0.5, 0.75], ["O", "8h", 0.2991, 0.7991, 0.25]], "relaxed_in": "r²SCAN", "starting_structure": "a calculated one from the Alexandria database"}, "values": {"band_gap_eV": 1.26, "gap_type": "indirect", "valence_top_at": "zone-boundary point k = (0.5, 0.5, 0.5)", "conduction_bottom_at": "near k = (0, 0, 0.22)", "least_direct_gap_eV": 1.75, "least_direct_gap_at": "zone-boundary point k = (0.5, 0.5, 0.5)", "band_gap_with_spin_orbit_eV": null, "sizes_of_the_largest_moments_within_atomic_spheres_μB": {"Ir": 0.7, "O": 0.22}}, "ground_state": {"method": "r²SCAN", "program": "The DFT code, and the DFT code for spin–orbit coupling, in r²SCAN's locally collinear form", "energy_above_hull_meV_per_atom": 57, "band_gap_eV": 0.25, "band_gap_with_spin_orbit_eV": 0.19, "magnetic_order": "ferromagnetic"}, "notes_on_the_results": {"notes": ["Both edges belong to the majority spin.", "HSE06 can hold up moments and open a false gap in a compound of a 4d or 5d metal that is really a metal, as many ruthenates and molybdates are.", "HSE06 with spin–orbit coupling isn't set up here for magnets. The change that the coupling makes in r²SCAN would leave a gap of 1.17 eV, but what it does to this partly filled shell there needn't hold in HSE06.", "The remaining notes are on the crystal's structure and ground state.", "The two runs' gaps are 0.19 eV with the coupling and 0.28 eV without it. The gap with the coupling is given as it stands, so its difference from the ground state's own gap includes the change of PAW data.", "With spin–orbit coupling, Ir's spin density can point many ways within each atom, and r²SCAN has no unique form for that. The run with it takes the locally collinear form, which follows the spin's direction at each point. The gap and Ir's spin can depend strongly on that choice, and on the code. The projected form, which is the DFT code's default and takes only the spin along one axis, tends to give narrower gaps, and the multicollinear form wider ones. None is known to be the most accurate."]}, "run_times": {"this_property": ["HSE06 single point with band energies, 2 runs (8 atoms, 75 k-points, spin-polarised): 16 s (bands at 8 k-points) and 36 s (bands at 3 k-points) on 16 vCPUs."]}}